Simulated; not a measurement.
{"formula": "AgZn(SO4)2", "space_group": "C2/m", "property": "band gap and magnetic moments under pressure", "method": {"name": "r²SCAN, from cells of slightly less and more volume with the shape and atoms relaxed, at 0 K", "program": "dft", "known_error": "In our tests of r²SCAN on nine mostly stiff crystals without moments, the gap's dE/d ln V was on average 1.0 eV from the measured one and its dE/dP 7 meV per GPa, though a soft crystal's error per GPa can be many times that, and those tests say nothing of a magnet's slopes."}, "notes": ["The remaining notes are on the crystal's structure and ground state.", "r²SCAN can choose the wrong magnetic order, or give one to a crystal that really has none."], "caution": "Some of these results are doubtful; see the notes after them.", "structure": {"cell": {"a": 8.066, "b": 5.295, "c": 6.884, "beta": 92.79}, "sites": [["Ag", "2a", 0, 0, 0], ["Zn", "2c", 0, 0, 0.5], ["S", "4i", 0.3478, 0, 0.2678], ["O", "4i", 0.2392, 0, 0.4307], ["O", "4i", 0.2575, 0, 0.075], ["O", "8j", 0.0443, 0.2711, 0.7226]], "relaxed_in": "r²SCAN", "starting_structure": "a calculated one, made by putting other elements into a structure from the Materials Project or the Crystallography Open Database and relaxing it with the learned potential PET-OMat"}, "values": {"gap_slope_with_pressure_meV_per_GPa": null, "gap_slope_with_log_volume_eV": null, "least_direct_gap_slope_with_log_volume_eV": null, "log_moment_slope_with_log_volume": null, "hydrostatic_bulk_modulus_GPa": null}, "ground_state": {"method": "r²SCAN", "program": "dft", "energy_above_hull_meV_per_atom": 7, "band_gap_eV": 0.23, "magnetic_order": "antiferromagnetic"}, "notes_on_the_results": {"notes": ["Under pressure the cell has a strain that costs next to nothing, so no slope is given.", "Its elastic constants didn't settle whether the structure is mechanically stable, and these results are for it with its symmetry kept.", "The remaining notes are on the crystal's structure and ground state.", "Without a U, the gap in r²SCAN of a compound with moments on an open d shell can be several times too narrow."]}, "run_times": {"this_property": ["r²SCAN relaxation in a fixed cell, 7 runs (24 atoms, 144 k-points, spin-polarised): from 61 s (6 steps) to 83 s (8 steps) on 16 vCPUs (AMD EPYC), summing to 8.8 min."]}}